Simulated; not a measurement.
{"formula": "MgZr4Zn3", "space_group": "P4/mmm", "property": "optical response and colour of a metal", "method": {"name": "r²SCAN", "program": "dft", "known_error": "In our tests on 21 metals, its reflectance near 633 nm missed the measured one by 4 percentage points in the median, but by 19 to 28 in copper, TiN and AuAl₂, and in an earlier test by 38 in VN."}, "notes": ["The spectrum is that of independent particles, without local fields or spin–orbit coupling. The free electrons' damping isn't calculated, but taken as 0.1 eV. The transitions between bands are smeared by 0.1 eV, and their lifetimes, which would smooth peaks and dips, are left out.", "A reflectance is a flat surface's at normal incidence, and the colour is that of its mirror reflection in daylight. They and ε are means over polarisations. The film is free-standing and has that mean ε, and the sunlight is AM1.5G. The sphere is far smaller than the wavelength, and a value for a range is a mean over photon energy.", "The lowest plasmon is taken as the first energy at which ε₁ rises through zero with an ε₂ under 2, or under 5 if that zero is sharp. The strongest peak of energy loss can lie far higher. Over 8 eV ε₁ often grazes zero, so the plasmon can be many eV wide, and another zero could have counted. Its energy hasn't been tested against measurement."], "structure": {"cell": {"a": 4.753, "c": 6.762}, "sites": [["Mg", "1a", 0, 0, 0], ["Zr", "4i", 0, 0.5, 0.257], ["Zn", "1b", 0, 0, 0.5], ["Zn", "1c", 0.5, 0.5, 0], ["Zn", "1d", 0.5, 0.5, 0.5]], "relaxed_in": "r²SCAN", "starting_structure": "a calculated one from the Alexandria database"}, "values": {"unscreened_plasma_energy_of_free_electrons_eV": 2.14, "polarisation_of_plasmon_and_onset": "none, as they are those of the mean ε", "lowest_plasmon_eV": 14.86, "interband_onset_eV": null, "reflectance_percent": {"450 nm": 57, "550 nm": 58, "633 nm": 56, "650 nm": 55}, "permittivity_at_633_nm": {"ε1": 5.9, "ε2": 27}, "interband_ε2": {"0.5 eV": 59, "0.75 eV": 38, "1 eV": 28, "1.25 eV": 24, "1.5 eV": 23, "2 eV": 27, "3 eV": 15, "5 eV": 5.8}, "colour_CIELAB": {"L*": 80, "a*": -1, "b*": 0, "C*": 1}, "sunlight_absorbed_by_an_opaque_piece_percent": 44, "daylight_through_a_10_nm_film_percent": 17, "width_of_hyperbolic_range_eV": 0.0, "absorption_of_a_small_sphere_in_water_um2_per_um3": {"400 to 700 nm": 13, "700 to 1350 nm": 4.6}, "mean_interband_ε2_from_800_to_2500_nm": 32}, "ground_state": {"method": "r²SCAN", "program": "dft", "energy_above_hull_meV_per_atom": 49, "magnetic_order": "none"}, "notes_on_the_results": {"notes": ["The mean ε₁ first rises through zero at 0.28 eV, but with an ε₂ of 92 that is too damped to count as a plasmon. The lowest zero that is sharp, or has little loss, is the plasmon at 14.86 eV.", "Up to 8 eV, the mean ε₂ of the transitions between bands has local peaks of 7.1 at 5.2 eV and 9.3 at 7.5 eV. It is already over 1 at 0.3 eV, the lowest energy that is looked at, so no onset is given. A clear window, in which it stays under 1 just above the plasmon, is looked for only where the plasmon lies under 5 eV.", "Between 0.5 and 5 eV, a small sphere of it in water absorbs with its most prominent peak at 4.58 eV, where its cross-section for each volume is 71 μm² per μm³ and ε is −1.4 + 5.8i for the polarisation that absorbs most. The sphere's plasmon needs ε₁ near −3.5 and a small ε₂.", "From 5.51 eV to 5.76 eV, ε₁ is negative for one polarisation and positive for another, and that is the widest of several such stretches. But to count as hyperbolic it has to be larger in size than ε₂ in both, and no such range is 0.05 eV wide. Within that stretch it comes nearest at 5.66 eV, where ε is 0.67 + 5.2i across c and −0.74 + 5.5i along c."]}, "run_times": {"this_property": ["r²SCAN single point with independent-particle optics (8 atoms, 392 k-points, 196-point k-mesh for the optics, 114 bands, k·p interpolation between the k-points): 45 s on 4 vCPUs (Intel Xeon)."]}}